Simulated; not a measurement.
{"material": "amorphous SiO₂/largely crystalline HfO₂ with an oxide layer of 50% Tc and 50% Y, at 3.6×10¹⁴ cations/cm²", "family": "thinner and thicker dipole layers between amorphous silica and largely crystalline hafnia", "design": {"dopant": "Tc", "codopant": "Y", "share": 50, "cations": 4}, "added_cations_1e14_per_cm2": {"Tc": 1.81, "Y": 1.81}, "method": "Learned potentials made this structure. NEP89 quenched the two films, and PET-MAD relaxed them, and then, with every mass set to 25 u, melted the middle of the stack at 5000 K, held it at 3200 K for 4.5 ps, cooled it to 1400 K in 9 ps and then to 100 K, and relaxed it. r²SCAN at 500 eV (PAW, Γ point, dipole correction) then relaxed it for up to 12 steps, towards 0.12 eV/Å. Atoms tagged 0 stayed where the potentials put them, and those tagged 2 moved as one body. The undoped stacks' and crystalline oxides' values were calculated beforehand in the DFT code, with the same PAW files. A threshold shift is the vacuum step of a blank, which is the same stack with a layer of HfO₂, less this stack's. In trials with Tc alone, at eight cations a cell, no chain of bonds joined the silica to the hafnia in 8 of 11 cells. The shift of such a cell is that of two separate faces with the oxide between them, and not of a bonded gate stack. The blank's layer has as many cations as this one. What HSE06 adds to the blank is taken from a blank with eight. No cell was tested for whether bonds still join the silica to the hafnia.", "check_against_measurements": "At this dose the method failed its check. With La, Al and Y, mean shifts from the blank were 0.165 V off, where predicting no shift gives 0.166, though the three came out in the measured order. From the stack with no layer, which wasn't the check's zero, they were 0.05 V off. The measured values were interpolated or scaled from other doses, and the other elements and quantities are unchecked at this one. No measured shift was compared for Tc. Measured with Y alone, in other stacks: −0.14 V for 0.1 nm of its oxide, and −0.22 V for 0.7 nm (Zheng et al., IEEE Transactions on Electron Devices, 2022).", "limits": "There is no silicon channel, gate metal or fixed charge, and the layer was put at the interface by hand. The potentials have no explicit long-range electrostatics. PET-MAD's energies favour large dipoles more than r²SCAN's do, so it probably exaggerates differences between layers. The slab's free faces can set its gap. The melt's height is fixed by an assumed volume for each oxide, which the added thickness mostly repeats.", "note": "This is one small glass. Its step scatters from glass to glass by 0.6 to 1.2 V, depending on the layer, so only the mean of many is a prediction. A state's shares are as the DFT code divides it among the atoms, and another division would give other shares.", "zero_of_the_shifts": "The blank only adds HfO₂ to HfO₂, which should shift nothing, yet its vacuum step lies 0.21 ± 0.05 V from that of the stack with no layer, for an unknown cause. So the zero of these shifts is unsure by about that much, and those from the blank were mostly more negative than the measured ones.", "threshold_shift_of_all_cells_V": {"mean": -0.266, "standard_error": 0.083, "cells": 114, "mean_from_the_stack_with_no_layer": -0.044}, "r2SCAN": {"vacuum_step_hafnia_less_silica_eV": -1.762, "slab_gap_eV": 0.966, "highest_filled_state_shares": {"Si": 0.01, "O": 0.94, "Hf": 0.05, "Y": 0.0, "Tc": 0.0}, "lowest_empty_state_shares": {"Si": 0.01, "O": 0.5, "Hf": 0.02, "Y": 0.0, "Tc": 0.48}, "threshold_shift_V": 0.318, "largest_force_left_eV_per_angstrom": 0.071, "dopants": {"Tc": {"effective_coordination_number": 4.04, "oxygen_bond_angstrom": 1.735, "share_of_its_oxygens_on_Si": 0.12, "share_of_its_oxygens_on_Hf": 0.5}, "Y": {"effective_coordination_number": 5.41, "oxygen_bond_angstrom": 2.259, "share_of_its_oxygens_on_Si": 0.42, "share_of_its_oxygens_on_Hf": 0.75}}, "Si_O_Si_bridges": 41, "oxygens_on_one_Si": 14, "O_O_bonds": 0}, "structure_from_the_learned_potentials": {"cell_angstrom": [10.5, 10.5, 29.0], "elements": "Si O O O O O O Si O Si O O Si O Si Si O O O O O O O Si O Si Si Si O Si O O Si O Si O O O Si Si O O O O O O Si Si O O O O O O Si Si O O O O O Si Si O O O O Si O Si O Si Hf O O Hf O O Hf Hf Hf O O Hf O O Hf O O O O O O Hf Hf O O Hf O O O O O O O O Hf O O Hf O O Hf Hf O O Hf O O O O O O Hf O Hf O O O Hf O O O Hf Hf Hf Hf O O O O O Hf Hf O O Y Y O Tc O O Tc O O O O O", "tags": "11101010101011101001100101010110001111101001011000011100110100110100000121111222111222112121221211121112111222122122121122212111121221212121222211111111111111", "positions_angstrom": [[8.405, 3.059, 11.797], [3.665, 10.123, 10.413], [1.706, 9.394, 18.597], [4.388, 4.452, 6.36], [3.537, 5.977, 12.959], [7.135, 4.186, 6.293], [9.296, 0.291, 10.03], [8.097, 5.47, 6.669], [4.273, 3.474, 13.626], [2.338, 1.19, 6.105], [5.92, 1.231, 10.083], [5.652, 2.505, 7.738], [6.03, 7.638, 9.891], [7.075, 6.412, 10.223], [6.895, 0.127, 18.76], [0.326, 8.301, 8.73], [6.07, 3.261, 17.255], [5.387, 7.601, 8.338], [7.51, 8.94, 7.271], [4.384, 1.313, 12.242], [5.152, 5.433, 15.142], [2.685, 3.723, 8.072], [7.8, 0.941, 7.862], [0.047, 1.2, 10.601], [9.202, 10.196, 5.716], [3.754, 1.917, 13.612], [0.176, 9.542, 6.047], [3.889, 4.949, 14.18], [9.549, 5.746, 5.968], [4.38, 1.061, 10.662], [9.848, 2.283, 11.609], [5.148, 8.707, 6.076], [6.307, 1.23, 8.509], [0.181, 9.492, 7.661], [3.949, 7.486, 12.343], [8.627, 4.204, 12.941], [9.547, 8.251, 9.746], [4.795, 7.429, 10.925], [7.377, 5.044, 9.425], [5.132, 10.328, 6.332], [7.425, 1.901, 12.34], [1.743, 5.409, 6.132], [5.978, 4.854, 8.574], [6.888, 1.785, 14.986], [0.517, 6.892, 7.939], [3.473, 2.134, 9.863], [9.049, 4.738, 14.413], [0.481, 6.482, 6.365], [0.49, 7.967, 5.58], [2.345, 2.781, 5.647], [3.814, 0.568, 5.787], [7.015, 8.965, 10.075], [1.656, 8.596, 9.598], [8.762, 6.321, 14.516], [2.765, 4.144, 6.502], [6.256, 7.944, 7.007], [7.856, 3.846, 10.442], [8.546, 9.473, 12.101], [8.501, 5.274, 8.244], [7.911, 4.113, 15.525], [6.557, 0.323, 5.67], [7.849, 10.387, 6.6], [8.58, 9.352, 10.486], [2.597, 8.368, 12.026], [1.267, 0.123, 5.475], [0.853, 2.22, 9.617], [5.297, 0.058, 7.958], [2.272, 2.344, 8.818], [1.971, 1.234, 7.688], [5.749, 4.013, 7.184], [7.004, 6.656, 6.389], [2.246, 9.442, 10.844], [10.036, 2.28, 23.09], [0.146, 0.913, 18.972], [8.292, 5.99, 17.749], [9.428, 2.472, 19.515], [5.411, 0.304, 19.456], [3.638, 4.029, 23.516], [2.196, 7.528, 21.995], [4.787, 5.777, 23.083], [4.077, 6.03, 19.588], [4.881, 8.125, 13.455], [7.606, 9.214, 18.572], [10.035, 5.78, 23.098], [6.036, 5.778, 21.498], [6.078, 0.527, 23.464], [1.982, 0.886, 17.682], [4.011, 4.042, 20.12], [8.887, 7.531, 23.525], [5.062, 7.858, 19.182], [8.89, 0.536, 23.524], [5.531, 8.249, 16.462], [8.888, 4.028, 23.52], [4.785, 9.275, 23.088], [9.045, 5.755, 19.5], [0.786, 9.273, 21.513], [4.296, 1.026, 14.857], [7.985, 0.335, 13.439], [1.349, 0.274, 15.96], [0.83, 4.031, 23.463], [3.79, 10.194, 17.443], [6.618, 0.708, 17.235], [8.007, 3.945, 19.958], [3.314, 9.276, 21.701], [10.012, 9.02, 17.195], [10.402, 4.142, 18.925], [5.31, 10.207, 15.974], [8.566, 2.281, 21.701], [0.83, 0.53, 23.463], [7.452, 7.53, 21.991], [2.872, 5.358, 18.049], [3.638, 7.528, 23.515], [10.037, 9.279, 23.1], [4.273, 4.435, 16.957], [8.565, 9.282, 21.714], [3.31, 5.778, 21.699], [3.672, 9.285, 19.295], [0.793, 2.279, 21.507], [2.869, 0.741, 19.881], [7.88, 0.971, 19.746], [0.784, 5.782, 21.511], [3.317, 2.277, 21.706], [6.079, 4.035, 23.463], [4.346, 2.135, 19.733], [3.639, 0.526, 23.519], [10.41, 9.243, 19.266], [0.378, 6.704, 16.163], [10.28, 7.346, 19.46], [2.731, 7.504, 19.972], [7.453, 0.531, 21.996], [9.965, 8.785, 14.506], [8.564, 5.781, 21.71], [6.078, 7.524, 23.459], [6.777, 7.366, 18.063], [7.45, 4.031, 21.991], [0.698, 1.864, 14.979], [4.785, 2.278, 23.095], [7.537, 7.095, 19.941], [6.039, 2.284, 21.513], [7.925, 7.951, 16.234], [0.829, 7.53, 23.473], [6.039, 9.274, 21.506], [2.2, 4.028, 21.99], [2.202, 0.527, 21.992], [2.831, 4.672, 15.434], [5.436, 5.646, 18.044], [0.975, 4.709, 16.99], [6.431, 7.355, 14.648], [1.191, 2.597, 16.827], [9.658, 7.909, 15.893], [8.755, 2.293, 17.429], [3.666, 2.522, 17.889], [7.402, 2.623, 16.372], [10.395, 4.042, 14.984], [2.135, 1.956, 13.642], [6.745, 9.736, 14.538], [9.464, 1.111, 14.436], [1.147, 0.124, 11.222]]}, "structure_after_r2SCAN": {"cell_angstrom": [10.5, 10.5, 29.0], "elements": "Si O O O O O O Si O Si O O Si O Si Si O O O O O O O Si O Si Si Si O Si O O Si O Si O O O Si Si O O O O O O Si Si O O O O O O Si Si O O O O O Si Si O O O O Si O Si O Si Hf O O Hf O O Hf Hf Hf O O Hf O O Hf O O O O O O Hf Hf O O Hf O O O O O O O O Hf O O Hf O O Hf Hf O O Hf O O O O O O Hf O Hf O O O Hf O O O Hf Hf Hf Hf O O O O O Hf Hf O O Y Y O Tc O O Tc O O O O O", "tags": "11101010101011101001100101010110001111101001011000011100110100110100000121111222111222112121221211121112111222122122121122212111121221212121222211111111111111", "positions_angstrom": [[8.476, 3.231, 11.758], [3.671, 10.189, 10.389], [1.992, 9.873, 18.44], [4.388, 4.452, 6.36], [3.664, 6.208, 12.894], [7.135, 4.186, 6.293], [9.322, 0.345, 9.942], [8.097, 5.47, 6.669], [4.507, 3.739, 13.431], [2.338, 1.19, 6.105], [5.951, 1.249, 10.082], [5.652, 2.505, 7.738], [6.055, 7.719, 9.861], [7.066, 6.467, 10.205], [7.214, 0.586, 18.595], [0.326, 8.301, 8.73], [6.391, 3.699, 17.217], [5.387, 7.601, 8.338], [7.51, 8.94, 7.271], [4.444, 1.424, 12.202], [5.421, 5.722, 14.959], [2.685, 3.723, 8.072], [7.8, 0.941, 7.862], [0.048, 1.25, 10.545], [9.202, 10.196, 5.716], [3.904, 2.216, 13.498], [0.176, 9.542, 6.047], [4.139, 5.188, 14.05], [9.549, 5.746, 5.968], [4.406, 1.113, 10.64], [9.83, 2.288, 11.593], [5.148, 8.707, 6.076], [6.307, 1.23, 8.509], [0.181, 9.492, 7.661], [4.016, 7.717, 12.312], [8.833, 4.425, 12.813], [9.56, 8.282, 9.759], [4.832, 7.601, 10.899], [7.368, 5.099, 9.406], [5.132, 10.328, 6.332], [7.438, 2.155, 12.345], [1.743, 5.409, 6.132], [5.978, 4.854, 8.574], [7.078, 2.184, 14.88], [0.517, 6.892, 7.939], [3.477, 2.168, 9.855], [9.29, 5.083, 14.221], [0.481, 6.482, 6.365], [0.49, 7.967, 5.58], [2.345, 2.781, 5.647], [3.814, 0.568, 5.787], [7.054, 9.028, 10.043], [1.661, 8.624, 9.594], [8.967, 6.656, 14.3], [2.765, 4.144, 6.502], [6.256, 7.944, 7.007], [7.897, 3.93, 10.405], [8.602, 9.627, 12.057], [8.501, 5.274, 8.244], [8.199, 4.455, 15.387], [6.557, 0.323, 5.67], [7.849, 10.387, 6.6], [8.612, 9.427, 10.449], [2.613, 8.51, 12.031], [1.267, 0.123, 5.475], [0.841, 2.294, 9.592], [5.297, 0.058, 7.958], [2.272, 2.344, 8.818], [1.971, 1.234, 7.688], [5.749, 4.013, 7.184], [7.004, 6.656, 6.389], [2.246, 9.517, 10.808], [10.372, 2.781, 22.88], [0.434, 1.378, 18.806], [8.685, 6.505, 17.537], [9.751, 2.952, 19.332], [5.733, 0.784, 19.278], [3.974, 4.53, 23.307], [2.532, 8.028, 21.785], [5.122, 6.278, 22.873], [4.409, 6.523, 19.382], [4.956, 8.417, 13.383], [7.945, 9.689, 18.374], [10.37, 6.28, 22.889], [6.372, 6.279, 21.288], [6.414, 1.028, 23.254], [2.268, 1.341, 17.518], [4.373, 4.529, 19.887], [9.222, 8.031, 23.315], [5.383, 8.35, 18.977], [9.226, 1.037, 23.315], [5.796, 8.658, 16.294], [9.223, 4.529, 23.31], [5.121, 9.776, 22.879], [9.387, 6.24, 19.31], [1.122, 9.774, 21.303], [4.458, 1.415, 14.791], [8.21, 0.628, 13.333], [1.612, 0.681, 15.825], [1.165, 4.532, 23.253], [4.083, 10.634, 17.294], [6.915, 1.143, 17.063], [8.326, 4.439, 19.752], [3.65, 9.777, 21.491], [10.315, 9.348, 16.997], [10.722, 4.619, 18.745], [5.542, 10.618, 15.835], [8.901, 2.782, 21.491], [1.166, 1.03, 23.253], [7.787, 8.03, 21.782], [3.193, 5.83, 17.86], [3.974, 8.028, 23.306], [10.373, 9.78, 22.89], [4.589, 4.853, 16.826], [8.9, 9.782, 21.504], [3.646, 6.279, 21.49], [3.968, 9.751, 19.133], [1.128, 2.779, 21.298], [3.183, 1.235, 19.69], [8.192, 1.445, 19.567], [1.12, 6.283, 21.301], [3.652, 2.777, 21.496], [6.415, 4.535, 23.254], [4.675, 2.61, 19.537], [3.974, 1.026, 23.31], [10.682, 9.713, 19.054], [0.657, 7.07, 15.86], [10.609, 7.834, 19.345], [3.052, 7.982, 19.769], [7.788, 1.032, 21.787], [10.236, 9.179, 14.3], [8.899, 6.282, 21.5], [6.414, 8.025, 23.249], [7.102, 7.83, 17.859], [7.785, 4.532, 21.781], [0.877, 2.238, 14.874], [5.121, 2.779, 22.886], [7.859, 7.572, 19.729], [6.375, 2.785, 21.303], [8.179, 8.377, 15.974], [1.164, 8.031, 23.263], [6.375, 9.775, 21.296], [2.536, 4.528, 21.781], [2.537, 1.028, 21.782], [3.122, 4.926, 15.329], [5.78, 6.115, 17.848], [1.29, 5.135, 16.789], [6.631, 7.752, 14.45], [1.403, 3.013, 16.693], [9.925, 8.277, 15.671], [9.048, 2.701, 17.258], [3.951, 2.968, 17.7], [7.643, 3.013, 16.253], [10.648, 4.429, 14.802], [2.292, 2.338, 13.52], [6.903, 10.105, 14.365], [9.624, 1.469, 14.403], [1.149, 0.196, 11.176]]}, "run_times": ["melt and quench of 2 cells with the learned potential PET-MAD, 64 runs (158 atoms): 2,080 to 5,128 s each on 4 vCPUs (AMD EPYC, Intel Xeon).", "r²SCAN relaxation, 128 runs (158 atoms): 125 to 677 s each on 16 vCPUs (AMD EPYC, Intel Xeon).", "HSE06 single point, 3 runs (158 atoms): 720 to 1,061 s each on 16 vCPUs (AMD EPYC)."]}